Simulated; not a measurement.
{"material": "amorphous Sn₃₁Ge₂₈In₂₂Ga₁₉ oxide", "nominal_atomic_percent": {"Ga": 6.8, "Ge": 10.02, "In": 7.87, "O": 64.22, "Sn": 11.09}, "how_its_cells_were_made": "The learned potential PET-MAD-S 1.6 cooled 6 melts of about 100 atoms (starting temperature 3400 to 3900 K) at 74 to 86 K/ps, with its pressure corrected to DFT's, to 45% of their starting temperature, and then to 300 K in a few ps. VASP, in r²SCAN+rVV10 without spin, then relaxed each glass's atoms and volume at 0 K. Springs kept the hot anions from pairing. So fast a quench leaves more disorder than a real glass has, and the composition may really crystallise or unmix.", "cells": 6, "density": {"method": "The volume that VASP's r²SCAN+rVV10 gave after the learned potential's quench.", "known_error": "It was 4% from the measured density (root mean square) in 45 oxide glasses and dense films.", "g_per_cm3": 5.77}, "thermal_conductivity": {"method": "Calculated by the harmonic theory of Allen and Feldman, in r²SCAN+rVV10 without spin, by our plane-wave PAW DFT code. That relaxed each cell's atoms again at its volume, to 0.003 eV/Å, and found its force constants by perturbation theory, at 500 eV and Γ. They were interpolated to 4×4×4 wavevectors, with the long-ranged forces of the Born charges. A mode's diffusivity sums its couplings to the others by the heat flux, and we gave that sum's delta function a Gaussian's standard deviation of 1 to 1.1 meV, which is four spacings of the lower half of the modes. The modes have Bose–Einstein statistics, and the structure is frozen at every temperature. Anharmonicity, the long free paths of sound waves, any electrons' heat and a film's interfaces are left out.", "known_error": "It usually reads low, and it failed its check on films. For about 55 bulk oxide glasses at room temperature, it gave a median 0.8 of the measured value, and 0.65 to 1.1 for eight in ten. About a quarter of those were measured as diffusivities, which we multiplied by our own heat capacities. For 19 oxide and nitride films the median was 0.8 too, but that range was 0.5 to 1.6, and it predicted the changes between one laboratory's films no better than assuming none. In–Zn and In–Ga–Zn oxides read 0.45 to 0.75, and no oxide of Hf or Zr could be checked. Other temperatures are nearly unchecked, and the cold values can be much lower still, as Si₃N₄'s was at 100 K.", "numerical_tests": "In tests on three to fourteen oxide cells each, other k-points, a higher cutoff or HSE06 moved the value at 300 K by under 2%. Twice the atoms moved Al₂O₃'s by 2%, and SiO₂'s by −1 ± 8%. VASP's force constants, with our own sum, agreed within 3% in two cells.", "at_300_k_w_per_m_k": 0.728, "its_standard_error_over_the_cells": 0.02, "by_cell_at_300_k_w_per_m_k": {"1": 0.699, "2": 0.784, "3": 0.725, "4": 0.757, "5": 0.732, "6": 0.668}, "thermal_diffusivity_at_300_k_mm2_per_s": 0.303, "by_temperature_w_per_m_k": {"100 K": 0.408, "150 K": 0.537, "200 K": 0.624, "250 K": 0.685, "300 K": 0.728, "400 K": 0.781, "500 K": 0.812, "600 K": 0.83}}, "minimum_thermal_conductivity": {"method": "Cahill and Pohl's formula, for comparison, with the speeds of sound from Voigt's averages of VASP's r²SCAN+rVV10 elastic constants. For those a learned potential proposed how the ions follow a strain.", "known_error": "For about 75 oxides and nitrides, the value at 300 K was a median 1.0 times the measured one, and 0.7 to 1.6 for eight in ten. Such cells' Young's moduli average about a fifth under the measured ones, so the speeds are probably a tenth low.", "longitudinal_and_transverse_speeds_km_per_s": [5.0, 2.55], "at_300_k_w_per_m_k": 0.92, "at_high_temperature_w_per_m_k": 1.0}, "thermodynamics": {"method": "Our harmonic sums over the same r²SCAN+rVV10 modes of our DFT code, at constant volume.", "known_error": "They weren't checked against measurements. They leave out anharmonicity, expansion, the glass transition and the configurational entropy.", "heat_capacity_j_per_g_k": {"100 K": 0.176, "150 K": 0.261, "200 K": 0.327, "250 K": 0.378, "300 K": 0.416, "400 K": 0.466, "500 K": 0.495, "600 K": 0.513}, "vibrational_entropy_at_300_k_j_per_k_and_mole_of_atoms": 19.7, "zero_point_energy_mev_per_atom": 70.8}, "vibrations": {"method": "Our sums over the same harmonic r²SCAN+rVV10 modes and Allen–Feldman diffusivities of our DFT code, with the cells pooled. A participation ratio is 1 where all atoms share a mode's energy equally.", "known_error": "They weren't checked against measurements. In four cells of various glasses, VASP's wavenumbers agreed within about 5 cm⁻¹ (root mean square). So small a cell describes the lowest band poorly, and overstates a localised mode's participation ratio.", "columns": ["per cent of the modes", "their mean diffusivity in mm²/s", "per cent of the conductivity at 300 K", "their mean participation ratio at Γ", "per cent of the infrared intensity at Γ, by the Born charges of every cell"], "by_wavenumber_per_cm": {"0 to 50": [1.7, 0.832, 6.3, 0.21, 0.2], "50 to 100": [7.3, 0.501, 16.1, 0.27, 0.9], "100 to 150": [9.6, 0.424, 17.7, 0.34, 1.8], "150 to 200": [9.7, 0.37, 15.1, 0.39, 3.2], "200 to 250": [9.4, 0.316, 12.0, 0.42, 5.3], "250 to 300": [8.3, 0.257, 8.3, 0.4, 7.3], "300 to 350": [6.5, 0.193, 4.6, 0.34, 6.5], "350 to 400": [5.1, 0.161, 2.8, 0.27, 5.7], "400 to 450": [4.9, 0.175, 2.8, 0.22, 8.5], "450 to 500": [5.5, 0.198, 3.2, 0.24, 10.5], "500 to 550": [5.4, 0.213, 3.1, 0.23, 10.6], "550 to 600": [4.9, 0.195, 2.4, 0.21, 9.5], "600 to 650": [4.6, 0.189, 1.9, 0.18, 7.4], "650 to 700": [4.2, 0.182, 1.5, 0.16, 6.8], "700 to 750": [3.8, 0.155, 1.0, 0.14, 5.3], "750 to 800": [3.7, 0.109, 0.6, 0.12, 4.3], "800 to 850": [3.5, 0.098, 0.5, 0.08, 3.8], "850 to 900": [1.3, 0.044, 0.1, 0.04, 1.5], "900 to 950": [0.5, 0.019, 0.0, 0.02, 0.8]}}, "dielectric_response": {"method": "Perturbation theory in r²SCAN+rVV10 by our DFT code, on a shifted 2×2×2 mesh, with the ions' part from the harmonic modes at Γ. One soft mode can dominate that part in a cell, so these are medians over every cell.", "known_error": "These weren't themselves checked against measurements. In 356 oxide cells both constants were a median 2% above those of a method in VASP, whose static constant erred by about 25% against measured oxides. That one was 1.6 to 1.8 times too high for five of nine films with much La or Zr, and only 0.4 to 0.6 of the four highest measured constants, those of Nb₂O₅, SrTa₂O₆, LaLuO₃ and a bismuth borate.", "electronic_dielectric_constant": 3.86, "static_dielectric_constant": 12.5, "mean_born_charges_e": {"Ga": 3.03, "Ge": 3.54, "In": 3.38, "O": -1.98, "Sn": 4.02}}, "run_times": ["r²SCAN+rVV10 relaxation, perturbation theory with a field and Allen–Feldman sums in our DFT code, 6 runs (98 to 103 atoms): 589 to 746 s each on 16 vCPUs (AMD EPYC)."]}